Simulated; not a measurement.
{"formula": "Ta6Nb3Te2S3", "space_group": "P2_1/m", "property": "Bader charges", "method": {"name": "r²SCAN, with Bader's analysis of the density", "program": "our DFT code", "known_error": "In our tests on over 100 crystals, our DFT code's and VASP's mean charges of an element differed by 0.01 e in the median, and by about 0.3 e at most, in perchlorates, where our DFT code's match a calculation with all the electrons."}, "notes": ["Sites are numbered by element in the order of the structure's list, and are given only where an element's atoms differ by 0.05 e or more.", "A Bader charge is not an oxidation state: in a salt it's usually smaller, and in an alloy it also counts how the atoms share the space.", "Our own script averages the atoms' charges, and gives any maximum of the density on a bond between two like atoms of a non-metal or metalloid to those atoms.", "Electrons between the atoms, as in an electride, count as an atom's unless the density has a maximum there.", "The values leave out spin–orbit coupling."], "structure": {"cell": {"a": 12.297, "b": 3.431, "c": 13.657, "beta": 112.06}, "sites": [["Ta", "2e", 0.0186, 0.25, 0.0907], ["Ta", "2e", 0.1768, 0.25, 0.9509], ["Ta", "2e", 0.2479, 0.25, 0.3079], ["Ta", "2e", 0.784, 0.25, 0.8681], ["Ta", "2e", 0.8342, 0.25, 0.2207], ["Ta", "2e", 0.9548, 0.25, 0.7351], ["Nb", "2e", 0.0546, 0.25, 0.4376], ["Nb", "2e", 0.4067, 0.25, 0.9124], ["Nb", "2e", 0.4195, 0.25, 0.1507], ["Te", "2e", 0.5585, 0.25, 0.6699], ["Te", "2e", 0.7457, 0.25, 0.5225], ["S", "2e", 0.1075, 0.25, 0.6353], ["S", "2e", 0.6374, 0.25, 0.2311], ["S", "2e", 0.6621, 0.25, 0.9892]], "relaxed_in": "r²SCAN", "starting_structure": "a calculated one from the Materials Project"}, "values": {"mean_charges_e": {"Ta": 0.41, "Nb": 0.96, "Te": -0.69, "S": -1.32}, "charges_of_unlike_sites_e": {"Ta1": 0.26, "Ta2": 0.26, "Ta3": 0.51, "Ta4": 0.28, "Ta5": 0.88, "Ta6": 0.3, "Nb1": 0.92, "Nb2": 1.02, "Nb3": 0.94, "S1": -1.27, "S2": -1.11, "S3": -1.59}, "mean_basin_volumes_Å3": {"Ta": 16.8, "Nb": 14.8, "Te": 31.8, "S": 19.2}}, "ground_state": {"method": "r²SCAN", "program": "our DFT code", "energy_above_hull_meV_per_atom": 10, "magnetic_order": "none"}, "run_times": {"this_property": ["Our DFT code, r²SCAN single point with Bader charges (28 atoms, 168 k-points): 56 s on 16 vCPUs (Intel Xeon)."]}}